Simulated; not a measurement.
{"formula": "LiSmEu2O4", "space_group": "Pnma", "property": "lattice thermal conductivity", "of": {"temperature_K": 600}, "method": {"name": "the phonons' Boltzmann equation with three-phonon, four-phonon and isotope scattering but none by electrons or spins, and wave-like tunnelling between branches, on forces from r²SCAN", "program": "Our DFT code, phono3py 4.13 and FourPhonon 1.3, with our own scripts for the force constants", "known_error": "In our test on six metals, against the lattice's part in published calculations that have the electrons' scattering, three came within 15% and three were about 2 to 4 times too high, and four carbides and nitrides that we checked for their high values were 4 to 9 times too high."}, "notes": ["The crystal is taken as perfectly ordered, and any mixing of its elements on one kind of site, as in a solid solution, would usually lower the conductivity, and greatly if their masses differ widely.", "The conductivity is a mean over directions, for the perfect lattice as it is at 0 K, whether or not that survives to this temperature.", "The force constants were fitted to the forces in 46 randomly displaced supercells, without the long-range forces of Born charges, which need a gap.", "The forces are those of the ferromagnetic state that was calculated, at 0 K. Heat that the spins carry is left out, and so is their scattering of phonons. That scattering would lower the lattice's part, above all where the spins are disordered.", "In r²SCAN the crystal has no gap, or one of under 0.1 eV. Heat that electrons carry, which is most of a good metal's, is left out, and so is their scattering of phonons. In our test, InAs, InSb and black phosphorus, whose calculated gaps are under 0.1 eV, came within 13% of their measured conductivities. Cu, TiC and θ-TaN came within 15% of the lattice's part in published calculations that have that scattering, but W was 4 times as high. Al was about 2 to 3.5 times as high as published even without it. TiN, HfN, TaC and NbC, which were checked for their high values, were 4 to 9 times as high as published lattice parts.", "The strongest bonds set the cubic forces' share, which says little of a loosely held atom.", "The carriers' medians are weighted by the heat that each mode carries, and that of the free path needn't be the product of the other two. These medians follow whichever modes still carry the heat, so more scattering can raise them.", "Branches are counted from the lowest at each wavevector.", "The phonons' mesh has 117 wavevectors, and a listed mode's share of the heat is that of all its equivalent wavevectors together. The modes nearest Γ also stand for the longer waves that the mesh misses, so their shares, and those of the lowest frequencies, depend on the mesh.", "Tunnelling between branches is in the conductivity, and is left out of the shares of the heat and of the medians.", "The 4f levels of Sm, which scatter phonons and hold heat in a real crystal, are left out.", "An element's sites are numbered in the order in which the structure lists them.", "The heat capacity and the diffusivity too are the vibrations' alone.", "The supercells' electrons are smeared by 0.2 eV, which weakens any anomaly that comes from the Fermi surface.", "Wavevectors q are in the reciprocal axes of the conventional cell.", "Our tests of these vibrations against measurement had no crystal with a partly filled 4f shell in the core.", "The remaining notes are on the crystal's structure and ground state.", "Sm is calculated as trivalent, with its 4f electrons held in the core, so their moment and levels are left out. Its PAW file is pslibrary's, regenerated with an added f projector that was set by agreement with VASP.", "r²SCAN can make the volume of a compound of divalent Eu 5% too small.", "r²SCAN can choose the wrong magnetic order in a metal."], "caution": "Some of these results are doubtful; see the notes after them.", "values": {"conductivity_W_per_m_K": 1.5, "conductivity_by_axis_W_per_m_K": {"a": 1.2, "b": 2.2, "c": 1.2}, "isotopically_pure_conductivity_W_per_m_K": 1.6, "conductivity_in_100_nm_grains_W_per_m_K": 1.4, "conductivity_by_axis_within_one_100_nm_grain_W_per_m_K": {"a": 1.1, "b": 2.0, "c": 1.0}, "frequency_below_which_heat_is_carried_in_100_nm_grains_cm-1": {"50%": 56, "90%": 166}, "percent_of_heat_by_the_lowest_three_branches_in_100_nm_grains": 50, "lattice_thermal_diffusivity_mm2_per_s": 0.56, "isochoric_heat_capacity_MJ_per_m3_K": 2.78, "heat_carriers": {"median_free_path_nm": 12, "median_speed_km_per_s": 2.4, "median_lifetime_ps": 5.0, "percent_of_heat_capacity_that_carries_half_the_heat": 0.63}, "frequency_below_which_heat_is_carried_cm-1": {"50%": 49, "90%": 149}, "percent_of_heat_by_frequency_cm-1": {"0 to 25": 5, "25 to 50": 47, "50 to 75": 18, "75 to 100": 9, "100 to 125": 9, "125 to 150": 2, "150 to 175": 3, "175 to 200": 1, "200 to 225": 0, "225 to 250": 0, "over 250": 5}, "percent_of_heat_by_branch": {"1": 19, "2": 30, "3": 8, "4": 2, "5": 5, "6": 1, "7 to 96": 36}, "modes_that_carry_the_most_heat": [{"branch": 2, "at": "q = (1/3, 1/13, 1/3)", "equivalent_wavevectors": 8, "frequency_cm-1": 44, "speed_km_per_s": 2.6, "lifetime_ps": 11, "percent_of_heat": 5.8}, {"branch": 2, "at": "q = (1/3, 1/13, 0)", "equivalent_wavevectors": 4, "frequency_cm-1": 36, "speed_km_per_s": 2.8, "lifetime_ps": 16, "percent_of_heat": 5.5}, {"branch": 3, "at": "q = (0, 1/13, 0)", "equivalent_wavevectors": 2, "frequency_cm-1": 38, "speed_km_per_s": 4.8, "lifetime_ps": 11, "percent_of_heat": 4.7}, {"branch": 2, "at": "q = (0, 1/13, 0)", "equivalent_wavevectors": 2, "frequency_cm-1": 21, "speed_km_per_s": 2.8, "lifetime_ps": 25, "percent_of_heat": 3.5}, {"branch": 1, "at": "q = (1/3, 0, 0)", "equivalent_wavevectors": 2, "frequency_cm-1": 25, "speed_km_per_s": 2.5, "lifetime_ps": 18, "percent_of_heat": 3.2}, {"branch": 2, "at": "q = (0, 1/13, 1/3)", "equivalent_wavevectors": 4, "frequency_cm-1": 35, "speed_km_per_s": 2.6, "lifetime_ps": 9.6, "percent_of_heat": 3.0}, {"branch": 1, "at": "q = (1/3, 1/13, 0)", "equivalent_wavevectors": 4, "frequency_cm-1": 32, "speed_km_per_s": 2.4, "lifetime_ps": 11, "percent_of_heat": 3.0}, {"branch": 2, "at": "q = (1/3, 0, 1/3)", "equivalent_wavevectors": 4, "frequency_cm-1": 38, "speed_km_per_s": 2.5, "lifetime_ps": 10, "percent_of_heat": 2.9}], "heat_capacity_weighted_anharmonic_linewidth_percent_of_frequency": 7.2, "cubic_forces_at_classical_thermal_displacements_percent_of_harmonic": 26, "four_phonon_percent_of_heat_carrying_phonons_scattering": 13, "tunnelling_percent_of_conductivity": 26}, "structure": {"cell": {"a": 11.442, "b": 3.456, "c": 11.514}, "sites": [["Li", "4c", 0.152, 0.25, 0.09], ["Sm", "4c", 0.3604, 0.25, 0.7958], ["Eu", "4c", 0.1354, 0.25, 0.575], ["Eu", "4c", 0.4015, 0.25, 0.3841], ["O", "4c", 0.0232, 0.25, 0.374], ["O", "4c", 0.2424, 0.25, 0.9566], ["O", "4c", 0.2601, 0.25, 0.2177], ["O", "4c", 0.4391, 0.25, 0.6062]], "relaxed_in": "r²SCAN", "starting_structure": "a calculated one from the Materials Project"}, "ground_state": {"method": "r²SCAN", "program": "our DFT code", "energy_above_hull_meV_per_atom": 18, "magnetic_order_without_the_4f_moments_of_Sm": "ferromagnetic", "kind_of_order_is_decided_in_this_method": false}, "notes_on_the_results": {"notes": ["The conductivity would be 12% higher without four-phonon scattering, and 1% lower in the relaxation-time approximation.", "Our own correction for the longest sound waves, which phono3py's mesh samples poorly, gives 14% of the conductivity.", "The grains' walls are taken to scatter every phonon. The conductivity in grains includes 0.40 W/(m K) of tunnelling, which was calculated again with the walls' scattering added to the modes' widths. The values by axis within one grain include tunnelling.", "Tunnelling isn't calculated again for the mean values without four-phonon scattering and with one isotope of each element, but is held at 0.40 W/(m K).", "By the fitted force constants, the lowest optical mode at Γ is 58 cm⁻¹, moving the atoms mostly along c, with 65% of its kinetic energy on Eu (40% on Eu2 and 25% on Eu1) and 25% on Sm; and the lowest mode of the waves that double the cell, at q = (0, 0, 1/2), is 36 cm⁻¹, moving the atoms mostly along a, with 59% of its kinetic energy on Eu (31% on Eu1 and 28% on Eu2), 27% on Sm and 12% on O. Under 40 cm⁻¹ the fit can be off by tens of cm⁻¹, and can hide a weak instability. A mode can be low because its atoms are heavy, so these shares needn't show which atom is held most loosely.", "At 600 K its phonons are strongly damped. Heat then also shifts their frequencies, which is left out, and can change the value by a third or more.", "A separate calculation of its harmonic spectrum, by frozen waves, found no imaginary mode at its own wavevectors.", "The remaining notes are on the crystal's structure and ground state.", "The magnetic order is undecided, since the lowest states are too close to rank with confidence.", "r²SCAN puts europium's filled 4f states too high, which often closes a gap, and then makes its magnetic order unreliable. In that functional the crystal's electrons nearly fill whole bands, so the real one may well be a semiconductor."]}, "run_times": {"this_property": ["Drawing of randomly displaced supercells: 2 s on 4 vCPUs (Intel Xeon).", "Our DFT code, r²SCAN single point, 48 runs (spin-polarised): from 2.0 min (128 atoms, 2×2×2 k-mesh) to 17 min (96 atoms, 36 k-points) on 16 vCPUs, summing to 5.1 h.", "Our DFT code, r²SCAN single point, 2 runs (160 atoms, 3×3×3 k-mesh, spin-polarised): 9.4 to 12 min each on 32 vCPUs (Intel Xeon).", "phono3py and FourPhonon, phonon Boltzmann transport with three-phonon scattering and randomly sampled four-phonon processes, after a fit of force constants to given forces (32 atoms, 117 three-phonon q-points): 5.3 min on 16 vCPUs (Intel Xeon).", "Together these used 95 vCPU-hours."]}}